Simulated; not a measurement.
{"formula": "BiAsO4", "space_group": "P2_1/c", "property": "surface energy and band edges", "of": {"face": "(0 1 0)", "termination": "half a plane of O, with O at 0.71 Å, BiO at 0.97 Å, As at 1.15 Å, O at 1.47 Å, O at 2.08 Å, As at 2.40 Å, BiO at 2.58 Å, O at 2.84 Å, 2 O at 3.58 Å and O at 4.31 Å beneath it as cut"}, "method": {"name": "r²SCAN on a slab, with HSE06 for the band edges that are marked so", "program": "dft", "known_error": "In our tests on ten faces, ionisation energies were on average 0.4 eV off in HSE06 and 0.8 in r²SCAN, and up to 1.1 and 1.7 too low (MgO), and seven faces' affinities 0.3 and 0.4 eV off on average, and up to 0.9 and 1.2; the surface energy is untested."}, "notes": ["The band edges are the crystal's own, and leave out the face's states in the gap.", "The cut leaves half of one plane on each side, and a face that ends in a whole plane can have very different values.", "The slab is bare and stoichiometric. A learned potential (PET-OMat) chose its cut and starting positions, from which r²SCAN relaxed it, with its middle held. A reconstruction may have been missed.", "The remaining notes are on the crystal's structure and ground state.", "With spin–orbit coupling a gap in r²SCAN is usually too narrow, so it needn't be nearer the real one than the gap without."], "structure": {"cell": {"a": 6.744, "b": 7.206, "c": 8.301, "beta": 126.66}, "sites": [["Bi", "4e", 0.1971, 0.1323, 0.2824], ["As", "4e", 0.3137, 0.6636, 0.202], ["O", "4e", 0.1347, 0.6433, 0.6124], ["O", "4e", 0.1629, 0.5035, 0.2372], ["O", "4e", 0.3599, 0.6018, 0.0267], ["O", "4e", 0.3878, 0.2076, 0.1084]], "relaxed_in": "r²SCAN", "starting_structure": "a measured one from the Crystallography Open Database", "slab": {"atoms": 72, "thickness_A": 21.6, "surface_cell": {"a": 6.74, "b": 6.89, "gamma": 75.0}}}, "values": {"surface_energy_J_per_m2": 0.52, "ionisation_energy_eV": 8.0, "electron_affinity_eV": 4.05, "ionisation_energy_hse06_eV": 8.64, "electron_affinity_hse06_eV": 3.82, "gap_at_face_eV": 3.45, "filled_surface_states_above_valence_top_eV": 0.51, "tensile_surface_stress_averaged_over_directions_N_per_m": 0.6, "outer_atoms_move_out_from_slab_middle_A": {"O": -0.23}}, "ground_state": {"method": "r²SCAN", "program": "dft", "energy_above_hull_meV_per_atom": 0, "magnetic_order": "none"}, "notes_on_the_results": {"notes": ["The cut breaks 8.9 Bi–O (2.32 to 2.35 Å) bonds per nm², besides 4.5 Bi–O (2.69 Å) contacts, for the two new faces together.", "The values leave out spin–orbit coupling, which takes the crystal's gap from 3.95 to 3.47 eV, and can move both band edges.", "The remaining notes are on the crystal's structure and ground state.", "Without spin–orbit coupling, a wide gap in r²SCAN of an oxide of Bi is typically within about 10% of the measured edge of absorption."]}, "run_times": {"this_property": ["The learned potential PET-OMat, first guess at the structure, which DFT may not use (24 atoms): 12 s on 4 vCPUs (AMD EPYC).", "The learned potential PET-OMat, screening and relaxations of candidate slabs, 3 runs (at most 128 atoms): from 2.2 min (1 face) to 11 min (14 faces) on 16 vCPUs (AMD EPYC), summing to 15 min.", "r²SCAN relaxation in a fixed cell, 4 runs (cell with vacuum): from 25 s (72 atoms, 9 k-points, 8 steps) to 2.2 min (120 atoms, 6 k-points, 7 steps) on 16 vCPUs, summing to 4.1 min.", "r²SCAN relaxation in a fixed cell, 2 runs (48 atoms, 9 k-points, cell with vacuum, 8 steps): 83 s to 2.1 min each on 4 vCPUs (Intel Xeon).", "r²SCAN single point, 6 runs (cell with vacuum): from 10 s (48 atoms, 9 k-points) to 74 s (120 atoms, 9 k-points) on 16 vCPUs, summing to 3.2 min.", "r²SCAN single point, 6 runs: from 10 s (24 atoms, 36 k-points) to 22 s (48 atoms, 9 k-points, cell with vacuum) on 4 vCPUs, summing to 93 s.", "r²SCAN single point with band energies, 3 runs (9 k-points, cell with vacuum): from 32 s (72 atoms, bands at 20 k-points) to 2.1 min (120 atoms, bands at 17 k-points) on 16 vCPUs, summing to 4.0 min.", "r²SCAN single point with band energies, 2 runs (24 atoms, bands at 1 k-point): 7 s (20 k-points) and 12 s (3×3×3 k-mesh) on 4 vCPUs.", "HSE06 single point with band energies (24 atoms, 20 k-points, bands at 5 k-points): 23 s on 16 vCPUs (AMD EPYC).", "HSE06 single point, 3 runs (4 k-points, cell with vacuum): from 28 s to 99 s (both of those: 48 atoms) on 16 vCPUs, summing to 3.4 min.", "Together these used 8.5 vCPU-hours.", "These runs were for 3 cuts of its faces together."]}}